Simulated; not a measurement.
{"formula": "BaZnF4", "space_group": "I4_1/a", "property": "band gap", "method": {"name": "HSE06, without phonons or spin–orbit coupling, but for the values that name the coupling", "program": "dft"}, "caution": "The crystal's structure or ground state is in some doubt; see the notes after the results.", "structure": {"origin_choice": 2, "cell": {"a": 5.644, "c": 12.528}, "sites": [["Ba", "4a", 0, 0.25, 0.125], ["Zn", "4b", 0, 0.25, 0.625], ["F", "16f", 0.1439, -0.0006, 0.2945]], "relaxed_in": "r²SCAN", "starting_structure": "a calculated one from the Alexandria database"}, "values": {"band_gap_eV": 7.54, "gap_type": "direct", "valence_top_at": "Γ", "conduction_bottom_at": "Γ", "least_direct_gap_eV": 7.54, "band_gap_with_spin_orbit_eV": 7.54}, "ground_state": {"method": "r²SCAN", "program": "dft", "energy_above_hull_meV_per_atom": 47, "band_gap_eV": 5.88, "magnetic_order": "none"}, "notes_on_the_results": {"notes": ["Spin–orbit coupling doesn't change the gap in r²SCAN on this structure, and so is taken not to change HSE06's.", "The remaining notes are on the crystal's structure and ground state.", "Another structure of this formula, a measured one (COD 2104455) in space group Cmc2_1, lies 45 meV per atom below the crystal."], "on_the_method": {"known_error": "In our tests on 19 halides to which it gave over 6 eV, HSE06 was 2 eV narrower than the measured gap on average."}}, "run_times": {"this_property": ["HSE06 single point with band energies (12 atoms, 32 k-points, bands at 2 k-points): 13 s on 16 vCPUs (AMD EPYC).", "r²SCAN+SOC single point with band energies (12 atoms, 4×4×4 k-mesh, with a search for the band edges over many further k-points): 10 s on 16 vCPUs (AMD EPYC).", "Together these used 6.1 vCPU-minutes.", "Of these, the runs added for a study of the band edges with spin–orbit coupling (methods run: r²SCAN+SOC) used 2.7 vCPU-minutes.", "A calculation may also rest on runs that weren't added for it."]}}